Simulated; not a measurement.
{"material": "amorphous Zr₀.₆Sm₀.₄O₁.₈ on 4H-SiC", "family": "amorphous insulators on GaN and silicon carbide", "design": {"channel": "4H-SiC", "host": "Zr", "guest": "Sm", "share": 0.4, "nitrogen": 0}, "what": "one periodic stack of amorphous Zr₀.₆Sm₀.₄O₁.₈ and 4H-SiC(0001), with two interfaces", "formula": "Sm14Zr21C120H24O75Si120", "method": "Quenched from the melt with the learned potential PET-MAD, and partly relaxed in r²SCAN (our DFT code) with the channel's inner planes held. The barriers use this stack's line-up, HSE06 edges for the channel, and dielectric-dependent PBE0 edges for the vibrating glass. The channel is two mirrored halves, whose backs are capped with hydrogen and face each other across a gap.", "check_against_measurements": {"summary": "Barriers for holes were compared with 18 photoemission values from three groups, mostly of simple oxides on GaN. A change of insulator within one group's values was 0.63 eV off, against 1.03 eV for predicting no change, but among the metal oxides alone it was hardly better than predicting no change. Barriers for electrons failed the same check (1.6 eV off, no better than no change), and oxynitrides, the interface's own dipole and the other properties are unchecked.", "properties": {"barrier for holes": {"bar": "missed, with an error in a change of 0.63 eV, where 0.5 was allowed and predicting no change gives 1.03", "least_change_taken_as_resolved": "0.65 eV"}}, "failed": {"barrier for electrons": "an error in a change of 1.63 eV, against a bar of 0.50 and 1.60 for predicting no change"}}, "known_limit": "Against 12 measured cases on GaN and SiC, ten of this method's conduction edges were within about 0.8 eV, as often high as low. MgO's was about 3 eV too low, and that of an oxide of Al and Ti 1.5 eV too high. So a change in the barrier for electrons between insulators was no better than predicting none. Where our DFT code holds a lanthanide's 4f shell in the core, it uses pslibrary's PAW files with an added f projector. That projector was set by agreement with VASP, so a repeat in VASP isn't wholly independent.", "caveats": ["The learned potential treated Sm as Y. DFT has Sm with its 4f shell in the core, so the edges leave out any 4f levels.", "By our own rule, a cell is partly crystallised if its cations' strongest Bragg peak is over half a perfect crystal's. Glassy ones have 0.15 to 0.4 of it, and some lie between.", "The hybrid's gaps of these glasses can miss those of real films by about 2 eV either way. Silica's is 9.9 eV against a measured 8.9 (Afanas'ev and Stesmans, 2000), and MgO's barriers on GaN are 2.3 eV for holes and 0.1 for electrons, against a measured 1.2 and 2.8 (Supardan and colleagues, 2019)."], "quench_ps": 13.8, "partly_crystallised": false, "strongest_bragg_peak_of_the_cations": 0.419, "barriers_ev": {"electrons": 0.496, "holes": 2.118}, "r2scan_gap_at_one_k_point_ev": 2.594, "largest_force_left_ev_angstrom": 0.076, "structure_from_learned_potential": {"lattice_angstrom": [[9.228, 5.328, 0.0], [-9.228, 5.328, 0.0], [0.0, 0.0, 44.792]], "sites_fractional": [["Si", 0.9972, 0.5006, 0.6117], ["Si", 0.1652, 0.8345, 0.6134], ["Si", 0.0055, 0.0018, 0.6122], ["Si", 0.1627, 0.3349, 0.6129], ["Si", 0.3309, 0.6632, 0.6137], ["Si", 0.3365, 0.1709, 0.6137], ["Si", 0.5014, 0.5031, 0.6123], ["Si", 0.6688, 0.8357, 0.6114], ["Si", 0.502, 0.002, 0.6143], ["Si", 0.6684, 0.3364, 0.6099], ["Si", 0.8334, 0.6684, 0.612], ["Si", 0.8347, 0.165, 0.6125], ["C", 0.1661, 0.6679, 0.5992], ["C", 0.3342, 0.0016, 0.6001], ["C", 0.1696, 0.17, 0.599], ["C", 0.3313, 0.4994, 0.5982], ["C", 0.4987, 0.8338, 0.5992], ["C", 0.4995, 0.3342, 0.5978], ["C", 0.668, 0.669, 0.5979], ["C", 0.8376, 0.0014, 0.598], ["C", 0.6676, 0.1655, 0.5985], ["C", 0.8344, 0.5032, 0.5971], ["C", 0.0014, 0.8347, 0.598], ["C", 0.9974, 0.334, 0.5982], ["Si", 0.1667, 0.6671, 0.5562], ["Si", 0.3335, 0.0003, 0.5565], ["Si", 0.1676, 0.1675, 0.5562], ["Si", 0.3328, 0.4999, 0.5561], ["Si", 0.4993, 0.8333, 0.5564], ["Si", 0.499, 0.3331, 0.5557], ["Si", 0.6668, 0.667, 0.5557], ["Si", 0.8343, 0.0003, 0.5557], ["Si", 0.6666, 0.1657, 0.5559], ["Si", 0.8337, 0.5008, 0.5553], ["Si", 0.0003, 0.8336, 0.5558], ["Si", 0.9994, 0.3334, 0.5558], ["C", 0.1667, 0.5, 0.5417], ["C", 0.3333, 0.8333, 0.5417], ["C", 0.1667, 1.0, 0.5417], ["C", 0.3333, 0.3333, 0.5417], ["C", 0.5, 0.6667, 0.5417], ["C", 0.5, 0.1667, 0.5417], ["C", 0.6667, 0.5, 0.5417], ["C", 0.8333, 0.8333, 0.5417], ["C", 0.6667, 1.0, 0.5417], ["C", 0.8333, 0.3333, 0.5417], ["C", 0.0, 0.6667, 0.5417], ["C", 0.0, 0.1667, 0.5417], ["Si", 0.1667, 0.5, 0.4994], ["Si", 0.3333, 0.8333, 0.4994], ["Si", 0.1667, 1.0, 0.4994], ["Si", 0.3333, 0.3333, 0.4994], ["Si", 0.5, 0.6667, 0.4994], ["Si", 0.5, 0.1667, 0.4994], ["Si", 0.6667, 0.5, 0.4994], ["Si", 0.8333, 0.8333, 0.4994], ["Si", 0.6667, 1.0, 0.4994], ["Si", 0.8333, 0.3333, 0.4994], ["Si", 0.0, 0.6667, 0.4994], ["Si", 0.0, 0.1667, 0.4994], ["C", 0.1667, 0.6667, 0.4853], ["C", 0.3333, 0.0, 0.4853], ["C", 0.1667, 0.1667, 0.4853], ["C", 0.3333, 0.5, 0.4853], ["C", 0.5, 0.8333, 0.4853], ["C", 0.5, 0.3333, 0.4853], ["C", 0.6667, 0.6667, 0.4853], ["C", 0.8333, 0.0, 0.4853], ["C", 0.6667, 0.1667, 0.4853], ["C", 0.8333, 0.5, 0.4853], ["C", 0.0, 0.8333, 0.4853], ["C", 0.0, 0.3333, 0.4853], ["Si", 0.1667, 0.6667, 0.4432], ["Si", 0.3333, 0.0, 0.4432], ["Si", 0.1667, 0.1667, 0.4432], ["Si", 0.3333, 0.5, 0.4432], ["Si", 0.5, 0.8333, 0.4432], ["Si", 0.5, 0.3333, 0.4432], ["Si", 0.6667, 0.6667, 0.4432], ["Si", 0.8333, 0.0, 0.4432], ["Si", 0.6667, 0.1667, 0.4432], ["Si", 0.8333, 0.5, 0.4432], ["Si", 0.0, 0.8333, 0.4432], ["Si", 0.0, 0.3333, 0.4432], ["C", 1.0, 0.5, 0.4292], ["C", 0.1667, 0.8333, 0.4292], ["C", 0.0, 0.0, 0.4292], ["C", 0.1667, 0.3333, 0.4292], ["C", 0.3333, 0.6667, 0.4292], ["C", 0.3333, 0.1667, 0.4292], ["C", 0.5, 0.5, 0.4292], ["C", 0.6667, 0.8333, 0.4292], ["C", 0.5, 1.0, 0.4292], ["C", 0.6667, 0.3333, 0.4292], ["C", 0.8333, 0.6667, 0.4292], ["C", 0.8333, 0.1667, 0.4292], ["Si", 1.0, 0.5, 0.387], ["Si", 0.1667, 0.8333, 0.387], ["Si", 0.0, 0.0, 0.387], ["Si", 0.1667, 0.3333, 0.387], ["Si", 0.3333, 0.6667, 0.387], ["Si", 0.3333, 0.1667, 0.387], ["Si", 0.5, 0.5, 0.387], ["Si", 0.6667, 0.8333, 0.387], ["Si", 0.5, 1.0, 0.387], ["Si", 0.6667, 0.3333, 0.387], ["Si", 0.8333, 0.6667, 0.387], ["Si", 0.8333, 0.1667, 0.387], ["C", 0.1667, 0.6667, 0.3729], ["C", 0.3333, 0.0, 0.3729], ["C", 0.1667, 0.1667, 0.3729], ["C", 0.3333, 0.5, 0.3729], ["C", 0.5, 0.8333, 0.3729], ["C", 0.5, 0.3333, 0.3729], ["C", 0.6667, 0.6667, 0.3729], ["C", 0.8333, 0.0, 0.3729], ["C", 0.6667, 0.1667, 0.3729], ["C", 0.8333, 0.5, 0.3729], ["C", 0.0, 0.8333, 0.3729], ["C", 0.0, 0.3333, 0.3729], ["H", 0.1667, 0.6667, 0.349], ["H", 0.3333, 0.0, 0.349], ["H", 0.1667, 0.1667, 0.349], ["H", 0.3333, 0.5, 0.349], ["H", 0.5, 0.8333, 0.349], ["H", 0.5, 0.3333, 0.349], ["H", 0.6667, 0.6667, 0.349], ["H", 0.8333, 0.0, 0.349], ["H", 0.6667, 0.1667, 0.349], ["H", 0.8333, 0.5, 0.349], ["H", 0.0, 0.8333, 0.349], ["H", 0.0, 0.3333, 0.349], ["Si", 0.9973, 0.5002, 0.9983], ["Si", 0.1662, 0.8326, 0.001], ["Si", 0.0001, 0.999, 0.0015], ["Si", 0.1687, 0.3361, 1.0], ["Si", 0.3324, 0.6678, 0.9978], ["Si", 0.3342, 0.1665, 0.0002], ["Si", 0.5021, 0.4986, 0.9996], ["Si", 0.6659, 0.8331, 0.9986], ["Si", 0.5053, 0.0054, 0.0004], ["Si", 0.6673, 0.3339, 0.0001], ["Si", 0.8329, 0.6691, 0.9986], ["Si", 0.8349, 0.1662, 0.0016], ["C", 0.1656, 0.6645, 0.0132], ["C", 0.3345, 0.0006, 0.014], ["C", 0.1676, 0.1683, 0.0139], ["C", 0.3352, 0.5023, 0.0129], ["C", 0.4995, 0.8333, 0.0128], ["C", 0.5001, 0.3321, 0.0142], ["C", 0.667, 0.6676, 0.0131], ["C", 0.8323, 0.9982, 0.0142], ["C", 0.6705, 0.1699, 0.0149], ["C", 0.8336, 0.5028, 0.0131], ["C", 0.9989, 0.8324, 0.0143], ["C", 0.0017, 0.3358, 0.0136], ["Si", 0.1665, 0.6659, 0.0558], ["Si", 0.3337, 0.0002, 0.0562], ["Si", 0.1671, 0.1673, 0.0563], ["Si", 0.3337, 0.5008, 0.0557], ["Si", 0.4996, 0.8328, 0.0556], ["Si", 0.5, 0.333, 0.0562], ["Si", 0.6669, 0.6669, 0.0557], ["Si", 0.8326, 0.9992, 0.0564], ["Si", 0.6673, 0.1673, 0.0566], ["Si", 0.8336, 0.5009, 0.0557], ["Si", 0.9993, 0.8326, 0.0564], ["Si", 0.0005, 0.3343, 0.0561], ["C", 0.1667, 0.5, 0.0701], ["C", 0.3333, 0.8333, 0.0701], ["C", 0.1667, 1.0, 0.0701], ["C", 0.3333, 0.3333, 0.0701], ["C", 0.5, 0.6667, 0.0701], ["C", 0.5, 0.1667, 0.0701], ["C", 0.6667, 0.5, 0.0701], ["C", 0.8333, 0.8333, 0.0701], ["C", 0.6667, 1.0, 0.0701], ["C", 0.8333, 0.3333, 0.0701], ["C", 0.0, 0.6667, 0.0701], ["C", 0.0, 0.1667, 0.0701], ["Si", 0.1667, 0.5, 0.1124], ["Si", 0.3333, 0.8333, 0.1124], ["Si", 0.1667, 1.0, 0.1124], ["Si", 0.3333, 0.3333, 0.1124], ["Si", 0.5, 0.6667, 0.1124], ["Si", 0.5, 0.1667, 0.1124], ["Si", 0.6667, 0.5, 0.1124], ["Si", 0.8333, 0.8333, 0.1124], ["Si", 0.6667, 1.0, 0.1124], ["Si", 0.8333, 0.3333, 0.1124], ["Si", 0.0, 0.6667, 0.1124], ["Si", 0.0, 0.1667, 0.1124], ["C", 0.1667, 0.6667, 0.1265], ["C", 0.3333, 0.0, 0.1265], ["C", 0.1667, 0.1667, 0.1265], ["C", 0.3333, 0.5, 0.1265], ["C", 0.5, 0.8333, 0.1265], ["C", 0.5, 0.3333, 0.1265], ["C", 0.6667, 0.6667, 0.1265], ["C", 0.8333, 0.0, 0.1265], ["C", 0.6667, 0.1667, 0.1265], ["C", 0.8333, 0.5, 0.1265], ["C", 0.0, 0.8333, 0.1265], ["C", 0.0, 0.3333, 0.1265], ["Si", 0.1667, 0.6667, 0.1686], ["Si", 0.3333, 0.0, 0.1686], ["Si", 0.1667, 0.1667, 0.1686], ["Si", 0.3333, 0.5, 0.1686], ["Si", 0.5, 0.8333, 0.1686], ["Si", 0.5, 0.3333, 0.1686], ["Si", 0.6667, 0.6667, 0.1686], ["Si", 0.8333, 0.0, 0.1686], ["Si", 0.6667, 0.1667, 0.1686], ["Si", 0.8333, 0.5, 0.1686], ["Si", 0.0, 0.8333, 0.1686], ["Si", 0.0, 0.3333, 0.1686], ["C", 1.0, 0.5, 0.1826], ["C", 0.1667, 0.8333, 0.1826], ["C", 0.0, 0.0, 0.1826], ["C", 0.1667, 0.3333, 0.1826], ["C", 0.3333, 0.6667, 0.1826], ["C", 0.3333, 0.1667, 0.1826], ["C", 0.5, 0.5, 0.1826], ["C", 0.6667, 0.8333, 0.1826], ["C", 0.5, 1.0, 0.1826], ["C", 0.6667, 0.3333, 0.1826], ["C", 0.8333, 0.6667, 0.1826], ["C", 0.8333, 0.1667, 0.1826], ["Si", 1.0, 0.5, 0.2248], ["Si", 0.1667, 0.8333, 0.2248], ["Si", 0.0, 0.0, 0.2248], ["Si", 0.1667, 0.3333, 0.2248], ["Si", 0.3333, 0.6667, 0.2248], ["Si", 0.3333, 0.1667, 0.2248], ["Si", 0.5, 0.5, 0.2248], ["Si", 0.6667, 0.8333, 0.2248], ["Si", 0.5, 1.0, 0.2248], ["Si", 0.6667, 0.3333, 0.2248], ["Si", 0.8333, 0.6667, 0.2248], ["Si", 0.8333, 0.1667, 0.2248], ["C", 0.1667, 0.6667, 0.2389], ["C", 0.3333, 0.0, 0.2389], ["C", 0.1667, 0.1667, 0.2389], ["C", 0.3333, 0.5, 0.2389], ["C", 0.5, 0.8333, 0.2389], ["C", 0.5, 0.3333, 0.2389], ["C", 0.6667, 0.6667, 0.2389], ["C", 0.8333, 0.0, 0.2389], ["C", 0.6667, 0.1667, 0.2389], ["C", 0.8333, 0.5, 0.2389], ["C", 0.0, 0.8333, 0.2389], ["C", 0.0, 0.3333, 0.2389], ["H", 0.1667, 0.6667, 0.2628], ["H", 0.3333, 0.0, 0.2628], ["H", 0.1667, 0.1667, 0.2628], ["H", 0.3333, 0.5, 0.2628], ["H", 0.5, 0.8333, 0.2628], ["H", 0.5, 0.3333, 0.2628], ["H", 0.6667, 0.6667, 0.2628], ["H", 0.8333, 0.0, 0.2628], ["H", 0.6667, 0.1667, 0.2628], ["H", 0.8333, 0.5, 0.2628], ["H", 0.0, 0.8333, 0.2628], ["H", 0.0, 0.3333, 0.2628], ["O", 0.5726, 0.7402, 0.781], ["Zr", 0.3631, 0.9473, 0.7485], ["Zr", 0.3955, 0.3419, 0.9311], ["Zr", 0.0079, 0.1544, 0.9366], ["Sm", 0.0545, 0.1805, 0.7392], ["Sm", 0.4224, 0.5947, 0.8691], ["O", 0.5996, 0.475, 0.7585], ["Sm", 0.6992, 0.0058, 0.8639], ["O", 0.1601, 0.8327, 0.9649], ["O", 0.653, 0.0817, 0.9078], ["O", 0.3025, 0.2758, 0.7829], ["Zr", 0.9806, 0.6591, 0.6774], ["Zr", 0.7521, 0.2485, 0.934], ["O", 0.9511, 0.6263, 0.7642], ["O", 0.7091, 0.2214, 0.849], ["O", 0.0183, 0.003, 0.6494], ["O", 0.3944, 0.8144, 0.724], ["O", 0.5864, 0.5209, 0.8524], ["O", 0.8452, 0.6709, 0.6485], ["O", 0.1674, 0.3371, 0.9625], ["Zr", 0.9912, 0.807, 0.7418], ["O", 0.5045, 0.4837, 0.9637], ["O", 0.5315, 0.1559, 0.7588], ["O", 0.9981, 0.9589, 0.7066], ["O", 0.8444, 0.1652, 0.9645], ["O", 0.9568, 0.1993, 0.8578], ["O", 0.8338, 0.6507, 0.7125], ["O", 0.0505, 0.4505, 0.8264], ["O", 0.6732, 0.999, 0.8094], ["O", 0.3393, 0.1709, 0.6518], ["Sm", 0.4136, 0.2648, 0.7419], ["O", 0.3276, 0.6565, 0.6502], ["O", 0.3824, 0.0642, 0.7082], ["Sm", 0.4765, 0.8766, 0.9293], ["O", 0.8334, 0.6773, 0.9613], ["O", 0.9896, 0.5009, 0.6492], ["Sm", 0.2629, 0.07, 0.8101], ["O", 0.8571, 0.5201, 0.8506], ["O", 0.0085, 0.8493, 0.9129], ["O", 0.3242, 0.6669, 0.9607], ["O", 0.0946, 0.3937, 0.7664], ["O", 0.7697, 0.6936, 0.8087], ["O", 0.5208, 0.266, 0.8218], ["Zr", 0.189, 0.0137, 0.6839], ["O", 0.35, 0.4873, 0.9147], ["Zr", 0.9641, 0.3331, 0.6814], ["Zr", 0.0169, 0.506, 0.7873], ["O", 0.8162, 0.4123, 0.9029], ["O", 0.5258, 0.0246, 0.9647], ["Zr", 0.848, 0.9801, 0.678], ["O", 0.1448, 0.3339, 0.6494], ["O", 0.9786, 0.3129, 0.9166], ["O", 0.6824, 0.8558, 0.7042], ["O", 0.4113, 0.9633, 0.7979], ["O", 0.2352, 0.1996, 0.71], ["O", 0.1162, 0.6522, 0.9141], ["Sm", 0.1449, 0.3076, 0.813], ["O", 0.182, 0.1604, 0.9143], ["O", 0.2198, 0.1937, 0.842], ["Zr", 0.5643, 0.213, 0.6789], ["O", 0.3284, 0.1647, 0.963], ["O", 0.1761, 0.5007, 0.88], ["Zr", 0.8568, 0.7116, 0.8479], ["O", 0.9884, 0.4958, 0.9612], ["Zr", 0.9656, 0.3869, 0.8682], ["Sm", 0.045, 0.0483, 0.8691], ["Zr", 0.7969, 0.9023, 0.7984], ["Sm", 0.5299, 0.4918, 0.8037], ["Zr", 0.6308, 0.1711, 0.8023], ["O", 0.8432, 0.8536, 0.7569], ["O", 0.9837, 0.0937, 0.7904], ["Sm", 0.7661, 0.4328, 0.7345], ["O", 0.5077, 0.0096, 0.6519], ["O", 0.4751, 0.8059, 0.849], ["Sm", 0.4885, 0.8125, 0.6788], ["O", 0.8034, 0.3392, 0.7813], ["O", 0.1522, 0.8347, 0.651], ["O", 0.9961, 0.516, 0.7076], ["O", 0.1376, 0.3778, 0.7068], ["O", 0.1322, 0.8159, 0.7079], ["O", 0.0612, 0.8791, 0.8404], ["O", 0.5505, 0.3649, 0.703], ["Zr", 0.172, 0.5098, 0.9281], ["O", 0.5169, 0.3146, 0.9019], ["O", 0.2411, 0.6874, 0.7776], ["Zr", 0.6414, 0.3692, 0.8648], ["Zr", 0.763, 0.7986, 0.9241], ["O", 0.5025, 0.5068, 0.6479], ["Sm", 0.6347, 0.677, 0.7336], ["Zr", 0.9289, 0.6259, 0.9255], ["O", 0.8974, 0.1441, 0.706], ["Zr", 0.205, 0.9769, 0.9323], ["O", 0.5914, 0.7793, 0.9014], ["O", 0.6768, 0.8514, 0.6478], ["O", 0.4195, 0.5796, 0.7128], ["O", 0.6709, 0.3302, 0.9637], ["O", 0.3416, 0.9536, 0.9106], ["O", 0.6715, 0.3392, 0.6458], ["Sm", 0.3364, 0.4006, 0.6794], ["O", 0.7747, 0.6454, 0.8979], ["O", 0.8191, 0.8961, 0.8474], ["O", 0.0003, 0.0021, 0.9648], ["O", 0.3614, 0.5453, 0.8199], ["Sm", 0.2263, 0.5805, 0.7306], ["O", 0.8444, 0.157, 0.6497], ["O", 0.6675, 0.8326, 0.9617], ["Zr", 0.4293, 0.7688, 0.8054], ["O", 0.8713, 0.004, 0.9075], ["O", 0.1897, 0.9689, 0.7623], ["O", 0.7484, 0.2723, 0.7]]}, "structure_after_r2scan": {"lattice_angstrom": [[9.228, 5.328, 0.0], [-9.228, 5.328, 0.0], [0.0, 0.0, 44.792]], "sites_fractional": [["Si", 0.9968, 0.4992, 0.611], ["Si", 0.1645, 0.8323, 0.6124], ["Si", 0.0059, 0.0009, 0.6112], ["Si", 0.1619, 0.334, 0.6122], ["Si", 0.3308, 0.662, 0.6131], ["Si", 0.3359, 0.1691, 0.6128], ["Si", 0.5024, 0.5025, 0.6114], ["Si", 0.668, 0.8344, 0.6107], ["Si", 0.5016, 0.002, 0.6129], ["Si", 0.6686, 0.336, 0.6094], ["Si", 0.8332, 0.6676, 0.6113], ["Si", 0.8343, 0.1637, 0.6116], ["C", 0.166, 0.6665, 0.5987], ["C", 0.3331, 0.0001, 0.5993], ["C", 0.1696, 0.1698, 0.5985], ["C", 0.3315, 0.4983, 0.5979], ["C", 0.4983, 0.8331, 0.5988], ["C", 0.4996, 0.3332, 0.5974], ["C", 0.6682, 0.6686, 0.5973], ["C", 0.8372, 0.0001, 0.5975], ["C", 0.6679, 0.1656, 0.5979], ["C", 0.8342, 0.5025, 0.5967], ["C", 0.0012, 0.8336, 0.5974], ["C", 0.9971, 0.333, 0.5976], ["Si", 0.1666, 0.6667, 0.556], ["Si", 0.3332, 0.9999, 0.5562], ["Si", 0.1678, 0.1676, 0.5559], ["Si", 0.3327, 0.4995, 0.556], ["Si", 0.4992, 0.8331, 0.5561], ["Si", 0.499, 0.3329, 0.5556], ["Si", 0.6671, 0.667, 0.5555], ["Si", 0.8343, 1.0, 0.5555], ["Si", 0.6668, 0.1658, 0.5557], ["Si", 0.8337, 0.5007, 0.5551], ["Si", 0.0001, 0.8332, 0.5555], ["Si", 0.9993, 0.3333, 0.5555], ["C", 0.1667, 0.5, 0.5417], ["C", 0.3333, 0.8333, 0.5417], ["C", 0.1667, 1.0, 0.5417], ["C", 0.3333, 0.3333, 0.5417], ["C", 0.5, 0.6667, 0.5417], ["C", 0.5, 0.1667, 0.5417], ["C", 0.6667, 0.5, 0.5417], ["C", 0.8333, 0.8333, 0.5417], ["C", 0.6667, 1.0, 0.5417], ["C", 0.8333, 0.3333, 0.5417], ["C", 0.0, 0.6667, 0.5417], ["C", 0.0, 0.1667, 0.5417], ["Si", 0.1667, 0.5, 0.4994], ["Si", 0.3333, 0.8333, 0.4994], ["Si", 0.1667, 1.0, 0.4994], ["Si", 0.3333, 0.3333, 0.4994], ["Si", 0.5, 0.6667, 0.4994], ["Si", 0.5, 0.1667, 0.4994], ["Si", 0.6667, 0.5, 0.4994], ["Si", 0.8333, 0.8333, 0.4994], ["Si", 0.6667, 1.0, 0.4994], ["Si", 0.8333, 0.3333, 0.4994], ["Si", 0.0, 0.6667, 0.4994], ["Si", 0.0, 0.1667, 0.4994], ["C", 0.1667, 0.6667, 0.4853], ["C", 0.3333, 0.0, 0.4853], ["C", 0.1667, 0.1667, 0.4853], ["C", 0.3333, 0.5, 0.4853], ["C", 0.5, 0.8333, 0.4853], ["C", 0.5, 0.3333, 0.4853], ["C", 0.6667, 0.6667, 0.4853], ["C", 0.8333, 0.0, 0.4853], ["C", 0.6667, 0.1667, 0.4853], ["C", 0.8333, 0.5, 0.4853], ["C", 0.0, 0.8333, 0.4853], ["C", 0.0, 0.3333, 0.4853], ["Si", 0.1667, 0.6667, 0.4432], ["Si", 0.3333, 0.0, 0.4432], ["Si", 0.1667, 0.1667, 0.4432], ["Si", 0.3333, 0.5, 0.4432], ["Si", 0.5, 0.8333, 0.4432], ["Si", 0.5, 0.3333, 0.4432], ["Si", 0.6667, 0.6667, 0.4432], ["Si", 0.8333, 0.0, 0.4432], ["Si", 0.6667, 0.1667, 0.4432], ["Si", 0.8333, 0.5, 0.4432], ["Si", 0.0, 0.8333, 0.4432], ["Si", 0.0, 0.3333, 0.4432], ["C", 1.0, 0.5, 0.4292], ["C", 0.1667, 0.8333, 0.4292], ["C", 0.0, 0.0, 0.4292], ["C", 0.1667, 0.3333, 0.4292], ["C", 0.3333, 0.6667, 0.4292], ["C", 0.3333, 0.1667, 0.4292], ["C", 0.5, 0.5, 0.4292], ["C", 0.6667, 0.8333, 0.4292], ["C", 0.5, 1.0, 0.4292], ["C", 0.6667, 0.3333, 0.4292], ["C", 0.8333, 0.6667, 0.4292], ["C", 0.8333, 0.1667, 0.4292], ["Si", 1.0, 0.5, 0.387], ["Si", 0.1667, 0.8333, 0.387], ["Si", 0.0, 0.0, 0.387], ["Si", 0.1667, 0.3333, 0.387], ["Si", 0.3333, 0.6667, 0.387], ["Si", 0.3333, 0.1667, 0.387], ["Si", 0.5, 0.5, 0.387], ["Si", 0.6667, 0.8333, 0.387], ["Si", 0.5, 1.0, 0.387], ["Si", 0.6667, 0.3333, 0.387], ["Si", 0.8333, 0.6667, 0.387], ["Si", 0.8333, 0.1667, 0.387], ["C", 0.1667, 0.6667, 0.3729], ["C", 0.3333, 0.0, 0.3729], ["C", 0.1667, 0.1667, 0.3729], ["C", 0.3333, 0.5, 0.3729], ["C", 0.5, 0.8333, 0.3729], ["C", 0.5, 0.3333, 0.3729], ["C", 0.6667, 0.6667, 0.3729], ["C", 0.8333, 0.0, 0.3729], ["C", 0.6667, 0.1667, 0.3729], ["C", 0.8333, 0.5, 0.3729], ["C", 0.0, 0.8333, 0.3729], ["C", 0.0, 0.3333, 0.3729], ["H", 0.1667, 0.6667, 0.349], ["H", 0.3333, 0.0, 0.349], ["H", 0.1667, 0.1667, 0.349], ["H", 0.3333, 0.5, 0.349], ["H", 0.5, 0.8333, 0.349], ["H", 0.5, 0.3333, 0.349], ["H", 0.6667, 0.6667, 0.349], ["H", 0.8333, 0.0, 0.349], ["H", 0.6667, 0.1667, 0.349], ["H", 0.8333, 0.5, 0.349], ["H", 0.0, 0.8333, 0.349], ["H", 0.0, 0.3333, 0.349], ["Si", 0.9957, 0.4987, 0.999], ["Si", 0.1657, 0.8306, 0.0013], ["Si", 0.9985, 0.9969, 0.0017], ["Si", 0.1667, 0.334, 0.0005], ["Si", 0.3297, 0.665, 0.9985], ["Si", 0.3326, 0.1649, 0.0007], ["Si", 0.5009, 0.498, 0.9999], ["Si", 0.6643, 0.8313, 0.9991], ["Si", 0.5048, 0.0054, 0.0001], ["Si", 0.6654, 0.3339, 0.0003], ["Si", 0.8317, 0.6678, 0.9993], ["Si", 0.8333, 0.1646, 0.0023], ["C", 0.1641, 0.6631, 0.0137], ["C", 0.334, 0.9994, 0.014], ["C", 0.1659, 0.1665, 0.0141], ["C", 0.3338, 0.5005, 0.0132], ["C", 0.4979, 0.8326, 0.0127], ["C", 0.4985, 0.3311, 0.0144], ["C", 0.6658, 0.6664, 0.0135], ["C", 0.8312, 0.9968, 0.0145], ["C", 0.6692, 0.1694, 0.0149], ["C", 0.8321, 0.5015, 0.0134], ["C", 0.9988, 0.8314, 0.0145], ["C", 0.0001, 0.3343, 0.0139], ["Si", 0.1661, 0.6655, 0.056], ["Si", 0.3337, 1.0, 0.0562], ["Si", 0.1667, 0.1669, 0.0563], ["Si", 0.3334, 0.5003, 0.0558], ["Si", 0.4993, 0.8328, 0.0556], ["Si", 0.4997, 0.3328, 0.0563], ["Si", 0.6666, 0.6666, 0.0559], ["Si", 0.8325, 0.9988, 0.0565], ["Si", 0.667, 0.1673, 0.0566], ["Si", 0.8333, 0.5006, 0.0559], ["Si", 0.9993, 0.8325, 0.0564], ["Si", 0.0003, 0.3341, 0.0562], ["C", 0.1667, 0.5, 0.0701], ["C", 0.3333, 0.8333, 0.0701], ["C", 0.1667, 1.0, 0.0701], ["C", 0.3333, 0.3333, 0.0701], ["C", 0.5, 0.6667, 0.0701], ["C", 0.5, 0.1667, 0.0701], ["C", 0.6667, 0.5, 0.0701], ["C", 0.8333, 0.8333, 0.0701], ["C", 0.6667, 1.0, 0.0701], ["C", 0.8333, 0.3333, 0.0701], ["C", 0.0, 0.6667, 0.0701], ["C", 0.0, 0.1667, 0.0701], ["Si", 0.1667, 0.5, 0.1124], ["Si", 0.3333, 0.8333, 0.1124], ["Si", 0.1667, 1.0, 0.1124], ["Si", 0.3333, 0.3333, 0.1124], ["Si", 0.5, 0.6667, 0.1124], ["Si", 0.5, 0.1667, 0.1124], ["Si", 0.6667, 0.5, 0.1124], ["Si", 0.8333, 0.8333, 0.1124], ["Si", 0.6667, 1.0, 0.1124], ["Si", 0.8333, 0.3333, 0.1124], ["Si", 0.0, 0.6667, 0.1124], ["Si", 0.0, 0.1667, 0.1124], ["C", 0.1667, 0.6667, 0.1265], ["C", 0.3333, 0.0, 0.1265], ["C", 0.1667, 0.1667, 0.1265], ["C", 0.3333, 0.5, 0.1265], ["C", 0.5, 0.8333, 0.1265], ["C", 0.5, 0.3333, 0.1265], ["C", 0.6667, 0.6667, 0.1265], ["C", 0.8333, 0.0, 0.1265], ["C", 0.6667, 0.1667, 0.1265], ["C", 0.8333, 0.5, 0.1265], ["C", 0.0, 0.8333, 0.1265], ["C", 0.0, 0.3333, 0.1265], ["Si", 0.1667, 0.6667, 0.1686], ["Si", 0.3333, 0.0, 0.1686], ["Si", 0.1667, 0.1667, 0.1686], ["Si", 0.3333, 0.5, 0.1686], ["Si", 0.5, 0.8333, 0.1686], ["Si", 0.5, 0.3333, 0.1686], ["Si", 0.6667, 0.6667, 0.1686], ["Si", 0.8333, 0.0, 0.1686], ["Si", 0.6667, 0.1667, 0.1686], ["Si", 0.8333, 0.5, 0.1686], ["Si", 0.0, 0.8333, 0.1686], ["Si", 0.0, 0.3333, 0.1686], ["C", 1.0, 0.5, 0.1826], ["C", 0.1667, 0.8333, 0.1826], ["C", 0.0, 0.0, 0.1826], ["C", 0.1667, 0.3333, 0.1826], ["C", 0.3333, 0.6667, 0.1826], ["C", 0.3333, 0.1667, 0.1826], ["C", 0.5, 0.5, 0.1826], ["C", 0.6667, 0.8333, 0.1826], ["C", 0.5, 1.0, 0.1826], ["C", 0.6667, 0.3333, 0.1826], ["C", 0.8333, 0.6667, 0.1826], ["C", 0.8333, 0.1667, 0.1826], ["Si", 1.0, 0.5, 0.2248], ["Si", 0.1667, 0.8333, 0.2248], ["Si", 0.0, 0.0, 0.2248], ["Si", 0.1667, 0.3333, 0.2248], ["Si", 0.3333, 0.6667, 0.2248], ["Si", 0.3333, 0.1667, 0.2248], ["Si", 0.5, 0.5, 0.2248], ["Si", 0.6667, 0.8333, 0.2248], ["Si", 0.5, 1.0, 0.2248], ["Si", 0.6667, 0.3333, 0.2248], ["Si", 0.8333, 0.6667, 0.2248], ["Si", 0.8333, 0.1667, 0.2248], ["C", 0.1667, 0.6667, 0.2389], ["C", 0.3333, 0.0, 0.2389], ["C", 0.1667, 0.1667, 0.2389], ["C", 0.3333, 0.5, 0.2389], ["C", 0.5, 0.8333, 0.2389], ["C", 0.5, 0.3333, 0.2389], ["C", 0.6667, 0.6667, 0.2389], ["C", 0.8333, 0.0, 0.2389], ["C", 0.6667, 0.1667, 0.2389], ["C", 0.8333, 0.5, 0.2389], ["C", 0.0, 0.8333, 0.2389], ["C", 0.0, 0.3333, 0.2389], ["H", 0.1667, 0.6667, 0.2628], ["H", 0.3333, 0.0, 0.2628], ["H", 0.1667, 0.1667, 0.2628], ["H", 0.3333, 0.5, 0.2628], ["H", 0.5, 0.8333, 0.2628], ["H", 0.5, 0.3333, 0.2628], ["H", 0.6667, 0.6667, 0.2628], ["H", 0.8333, 0.0, 0.2628], ["H", 0.6667, 0.1667, 0.2628], ["H", 0.8333, 0.5, 0.2628], ["H", 0.0, 0.8333, 0.2628], ["H", 0.0, 0.3333, 0.2628], ["O", 0.5801, 0.7343, 0.7827], ["Zr", 0.3785, 0.953, 0.7496], ["Zr", 0.3917, 0.3381, 0.9327], ["Zr", 0.0001, 0.1501, 0.9377], ["Sm", 0.0484, 0.163, 0.7404], ["Sm", 0.428, 0.5875, 0.871], ["O", 0.6032, 0.4698, 0.7577], ["Sm", 0.6993, 0.9985, 0.8655], ["O", 0.1633, 0.8282, 0.965], ["O", 0.6407, 0.0777, 0.9081], ["O", 0.3042, 0.2766, 0.7837], ["Zr", 0.9773, 0.6528, 0.6764], ["Zr", 0.738, 0.2353, 0.936], ["O", 0.9702, 0.6247, 0.7615], ["O", 0.7136, 0.2203, 0.85], ["O", 0.0218, 0.0024, 0.6481], ["O", 0.4095, 0.8149, 0.7285], ["O", 0.6049, 0.5254, 0.8524], ["O", 0.8459, 0.6714, 0.6477], ["O", 0.1624, 0.3322, 0.963], ["Zr", 0.9961, 0.8032, 0.7404], ["O", 0.505, 0.4853, 0.964], ["O", 0.5494, 0.1593, 0.7581], ["O", 0.9965, 0.9424, 0.704], ["O", 0.8402, 0.1608, 0.9652], ["O", 0.9587, 0.1967, 0.8582], ["O", 0.8365, 0.646, 0.7124], ["O", 0.0523, 0.4554, 0.8295], ["O", 0.6868, 0.0007, 0.8093], ["O", 0.339, 0.1666, 0.6507], ["Sm", 0.4107, 0.2555, 0.7418], ["O", 0.3264, 0.6533, 0.6495], ["O", 0.3877, 0.0551, 0.7068], ["Sm", 0.4578, 0.8657, 0.929], ["O", 0.8322, 0.6755, 0.9621], ["O", 0.9877, 0.4967, 0.6482], ["Sm", 0.2547, 0.0574, 0.8113], ["O", 0.8582, 0.5138, 0.8534], ["O", 0.9988, 0.8417, 0.9135], ["O", 0.3168, 0.6598, 0.9615], ["O", 0.0816, 0.3847, 0.7682], ["O", 0.7898, 0.69, 0.8075], ["O", 0.5232, 0.2598, 0.823], ["Zr", 0.1916, 0.0055, 0.6826], ["O", 0.3447, 0.4825, 0.9171], ["Zr", 0.9665, 0.3262, 0.6803], ["Zr", 0.0184, 0.5068, 0.7901], ["O", 0.8037, 0.3996, 0.9045], ["O", 0.5289, 0.0293, 0.9642], ["Zr", 0.8495, 0.9737, 0.676], ["O", 0.1418, 0.3325, 0.6487], ["O", 0.9715, 0.3072, 0.9175], ["O", 0.6864, 0.8558, 0.703], ["O", 0.4205, 0.9626, 0.7973], ["O", 0.2295, 0.1849, 0.7087], ["O", 0.1063, 0.6424, 0.9137], ["Sm", 0.1443, 0.3064, 0.8162], ["O", 0.1765, 0.1578, 0.9161], ["O", 0.234, 0.1977, 0.845], ["Zr", 0.5647, 0.2101, 0.6775], ["O", 0.3261, 0.1612, 0.9636], ["O", 0.174, 0.4924, 0.8817], ["Zr", 0.8543, 0.7011, 0.8487], ["O", 0.9854, 0.4927, 0.9619], ["Zr", 0.9618, 0.3828, 0.8701], ["Sm", 0.0475, 0.0408, 0.8708], ["Zr", 0.8053, 0.8951, 0.7998], ["Sm", 0.5309, 0.482, 0.8037], ["Zr", 0.636, 0.1678, 0.8038], ["O", 0.8597, 0.8684, 0.7564], ["O", 0.0008, 0.0775, 0.7953], ["Sm", 0.7688, 0.4195, 0.7352], ["O", 0.5068, 0.0122, 0.6502], ["O", 0.4726, 0.8025, 0.8494], ["Sm", 0.4849, 0.8172, 0.6793], ["O", 0.8049, 0.3419, 0.7845], ["O", 0.152, 0.8299, 0.6499], ["O", 0.992, 0.5062, 0.7054], ["O", 0.1344, 0.3688, 0.7077], ["O", 0.1355, 0.8047, 0.7068], ["O", 0.0619, 0.8703, 0.8411], ["O", 0.5475, 0.3603, 0.7015], ["Zr", 0.1649, 0.5022, 0.9295], ["O", 0.5053, 0.3131, 0.9014], ["O", 0.2415, 0.6785, 0.7814], ["Zr", 0.6398, 0.361, 0.8664], ["Zr", 0.762, 0.7932, 0.926], ["O", 0.5087, 0.509, 0.6469], ["Sm", 0.6356, 0.6775, 0.7339], ["Zr", 0.9191, 0.6129, 0.9268], ["O", 0.8992, 0.1354, 0.7044], ["Zr", 0.193, 0.9731, 0.9338], ["O", 0.5921, 0.7778, 0.9022], ["O", 0.6751, 0.849, 0.647], ["O", 0.4152, 0.5803, 0.7126], ["O", 0.6669, 0.3331, 0.9638], ["O", 0.3272, 0.9568, 0.9097], ["O", 0.6734, 0.3399, 0.6452], ["Sm", 0.3389, 0.3978, 0.6791], ["O", 0.7644, 0.6335, 0.901], ["O", 0.8153, 0.8796, 0.8482], ["O", 0.9976, 0.9959, 0.9648], ["O", 0.3647, 0.5435, 0.8207], ["Sm", 0.2137, 0.5778, 0.7316], ["O", 0.8443, 0.1533, 0.6486], ["O", 0.6651, 0.8303, 0.9624], ["Zr", 0.4315, 0.7615, 0.8061], ["O", 0.8652, 0.0002, 0.9085], ["O", 0.1983, 0.9713, 0.76], ["O", 0.7466, 0.2602, 0.6982]]}, "definitions": "The barrier for holes is the channel's valence edge less the insulator's, and that for electrons is the insulator's conduction edge less the channel's. By our own rule, the glass's valence edge passes over one filled level for every 20 anions, which in oxides usually puts it 0.2 to 0.7 eV under the highest, and with nitrogen can put it further. Its conduction edge passes over up to as many empty levels that are spread over fewer than ten atoms.", "run_times": ["r²SCAN and HSE06 on the channel's crystal in our DFT code (8 atoms): 8 s on 16 vCPUs (Intel Xeon).", "melt, quench and vibrations of the glass with PET-MAD, 6 runs (98 atoms): 1,006 to 2,335 s each on 4 vCPUs (AMD EPYC, Intel Xeon).", "r²SCAN relaxation of the glass in our DFT code, 6 runs (98 atoms): 217 to 814 s each on 16 vCPUs (Intel Xeon).", "levels of the glass in our DFT code, once with HSE06 and twice with dielectric-dependent PBE0, 6 runs (98 atoms): 356 to 635 s each on 16 vCPUs (Intel Xeon).", "melt and quench of the insulator on the channel with PET-MAD, 10 runs (278 atoms): 809 to 1,934 s each on 16 vCPUs (AMD EPYC, Intel Xeon).", "r²SCAN relaxation of the stack in our DFT code, 10 runs (374 atoms): 261 to 964 s each on 16 vCPUs (Intel Xeon)."]}